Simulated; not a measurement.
{"formula": "Zr2FePdBi2", "space_group": "I-42d", "property": "Mössbauer parameters", "of": {"nucleus": "57Fe"}, "method": {"name": "r²SCAN", "program": "dft", "known_error": "In our tests its isomer shifts missed 37 measured ones by 0.07 mm/s on average, and its splittings were typically a quarter off, but far more in FeSi, FeP and FeSe and where d orbitals are nearly degenerate."}, "notes": ["The parameters are for atoms at rest. Velocities are for the γ ray of 14.41 keV. The splitting has the sign of eQVzz, for the excited level's tabulated quadrupole moment Q of +160 mb (Stone, IAEA, INDC(NDS)-0833, 2021).", "The isomer shift is against α-iron, at room temperature, from the density at the nucleus by a straight line that is fitted to the measured shifts of 37 sites.", "Spin–orbit coupling is left out, which can move the gradients at and beside Bi. In our tests it moved some heavy elements' by next to nothing, and Bi's in Bi₂Se₃ by over half.", "The remaining notes are on the crystal's structure and ground state.", "r²SCAN puts the magnetic metals Cr, Fe and Co too low in energy beside many of their compounds, so one that has been made can seem unstable, most of all where that element is among its competing phases."], "caution": "The crystal's structure or ground state is in some doubt; see the notes after the results.", "structure": {"cell": {"a": 6.357, "c": 12.594}, "sites": [["Zr", "8d", 0.2371, 0.25, 0.125], ["Fe", "4a", 0, 0, 0], ["Pd", "4b", 0, 0, 0.5], ["Bi", "8d", 0.7626, 0.25, 0.125]], "relaxed_in": "r²SCAN", "starting_structure": "a calculated one from the Open Quantum Materials Database"}, "values": {"sites": {"Fe": {"isomer_shift_mm_per_s": 0.25, "quadrupole_splitting_mm_per_s": 0.07, "Vzz_1e21_V_per_m2": 0.43, "asymmetry": 0, "Vzz_axis": "along c"}}}, "ground_state": {"method": "r²SCAN", "program": "dft", "energy_above_hull_meV_per_atom": 54, "magnetic_order": "none"}, "notes_on_the_results": {"notes": ["By Löwdin's projections, Fe's d orbitals hold 7.15 electrons, and dxy + dx²−y² − (dxz + dyz)/2 − dz² is +0.02, with z along the axis of Vzz. These counts move charge from anions to cations, so they compare only between sites with like neighbours, and to about 0.03 electron. A positive imbalance makes Vzz more positive, but uneven p orbitals, which aren't counted, often outweigh it.", "The remaining notes are on the crystal's structure and ground state.", "Spin–orbit coupling narrows the gap in r²SCAN little, if at all. In our tests on such compounds of Pb, Bi or Po, that gap was typically 20 to 30% narrower than HSE06's, which may itself be too wide."]}, "run_times": {"this_property": ["r²SCAN single point with electric field gradients (12 atoms, 147 k-points): 21 s on 4 vCPUs (AMD EPYC).", "r²SCAN single point (12 atoms, 147 k-points): 33 s on 4 vCPUs (AMD EPYC).", "Together these used 3.6 vCPU-minutes."]}}